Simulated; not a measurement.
{"formula": "CaZrS3", "space_group": "Pnma", "property": "phonon spectrum", "method": {"name": "harmonic phonons by finite displacements in r²SCAN", "program": "The DFT code for the forces and phonopy 4.13 for the interpolation, with our own scripts for the force constants and sums", "known_error": "In our tests of r²SCAN on insulators without moments, the highest optical frequency at Γ, without any longitudinal shift, was typically 1.3% from the measured one (91 crystals) and the entropy at 298 K 1.2% (62), with nine in ten within about 6 and 4%, but one soft polar mode was 30% too low."}, "notes": ["The force constants are from frozen waves at 8 distinct wavevectors, on a superlattice that is at least 7 Å across.", "The LO–TO splitting is from Born charges and ε∞ found by perturbation theory with r²SCAN.", "The optical frequencies at Γ are without the shift of the longitudinal modes.", "On a superlattice under 10 Å across the displacements may be off by 5% or more, since it has few of the long waves on which they rest.", "The sums over the modes are given whether or not the crystal survives to each temperature, and leave out anharmonicity and thermal expansion.", "An instability between the calculated wavevectors could be missed, as could a weak one to a uniform strain.", "The Debye temperature is that of a Debye spectrum with the same mean frequency, and can lie far from the usual one, which rests on the sound waves.", "The dispersion's lines are in the reciprocal axes of the conventional cell, and run from Γ up to the wave that doubles the primitive cell. A point with * is interpolated, which is least sure for the lowest branches, and can make a real mode imaginary. At ζ = 0 the longitudinal modes have their shift for that direction. On a superlattice under 10 Å across, a low mode with * can be off by half or more, as one was in our test of HfVGe.", "Wavevectors q are in the reciprocal axes of the conventional cell.", "The remaining notes are on the crystal's structure and ground state.", "A crystal with this formula and space group has been made, but this one began from another, predicted structure, and needn't have the same arrangement of atoms.", "The gap in r²SCAN is typically 20 to 30% too narrow, by our tests."], "structure": {"cell": {"a": 7.172, "b": 3.853, "c": 15.087}, "sites": [["Ca", "4c", 0.1246, 0.25, 0.2066], ["Zr", "4c", 0.2582, 0.25, 0.9553], ["S", "4c", 0.0147, 0.25, 0.4074], ["S", "4c", 0.1686, 0.25, 0.7924], ["S", "4c", 0.3747, 0.25, 0.556]], "relaxed_in": "r²SCAN", "starting_structure": "a calculated one from the Alexandria database"}, "values": {"has_imaginary_modes": false, "highest_frequency_cm-1": 360, "optical_frequencies_at_gamma_cm-1": [50, 60, 62, 73, 84, 90, 101, 103, 105, 109, 115, 123, 125, 132, 147, 158, 162, 169, 182, 185, 193, 209, 212, 216, 217, 218, 220, 220, 223, 231, 231, 239, 240, 242, 243, 243, 247, 247, 257, 259, 262, 263, 263, 269, 278, 281, 282, 285, 291, 295, 300, 300, 323, 337, 341, 345, 354], "highest_longitudinal_frequency_at_gamma_cm-1": 360, "frequencies_at_zone_boundary_cm-1": {"q = (0, 0, 1/2)": [32, 32, 34, 34, 54, 54, 80, 80, 83, 83, 107, 107, 121, 121, 125, 125, 146, 146, 160, 160, 177, 177, 189, 189, 213, 213, 214, 214, 220, 220, 225, 225, 229, 229, 241, 241, 245, 245, 248, 248, 250, 250, 261, 261, 261, 261, 280, 280, 284, 284, 291, 291, 298, 298, 334, 334, 338, 338, 358, 358], "q = (1/2, 0, 1/2)": [53, 53, 76, 76, 77, 77, 86, 86, 88, 88, 119, 119, 122, 122, 124, 124, 132, 132, 141, 141, 172, 172, 174, 174, 202, 202, 214, 214, 216, 216, 221, 221, 232, 232, 244, 244, 245, 245, 249, 249, 252, 252, 254, 254, 266, 266, 279, 279, 280, 280, 285, 285, 322, 322, 322, 322, 341, 341, 351, 351], "q = (1/2, 0, 0)": [54, 54, 75, 75, 77, 77, 88, 88, 90, 90, 115, 115, 118, 118, 124, 124, 133, 133, 144, 144, 166, 166, 184, 184, 195, 195, 213, 213, 217, 217, 224, 224, 232, 232, 242, 242, 247, 247, 248, 248, 251, 251, 256, 256, 263, 263, 279, 279, 280, 280, 293, 293, 313, 313, 327, 327, 342, 342, 350, 350], "q = (0, 1/2, 0)": [93, 93, 100, 100, 103, 103, 115, 115, 123, 123, 127, 127, 143, 143, 156, 156, 160, 160, 173, 173, 178, 178, 187, 187, 196, 196, 204, 204, 215, 215, 220, 220, 232, 232, 237, 237, 247, 247, 251, 251, 270, 270, 272, 272, 279, 279, 283, 283, 288, 288, 290, 290, 309, 309, 314, 314, 322, 322, 326, 326], "q = (0, 1/2, 1/2)": [94, 94, 100, 100, 102, 102, 114, 114, 125, 125, 125, 125, 143, 143, 154, 154, 163, 163, 171, 171, 178, 178, 188, 188, 196, 196, 206, 206, 209, 209, 224, 224, 233, 233, 237, 237, 247, 247, 252, 252, 265, 265, 278, 278, 279, 279, 281, 281, 285, 285, 292, 292, 309, 309, 314, 314, 321, 321, 326, 326], "q = (1/2, 1/2, 0)": [99, 99, 99, 99, 109, 109, 109, 109, 118, 118, 118, 118, 150, 150, 150, 150, 166, 166, 166, 166, 185, 185, 185, 185, 204, 204, 204, 204, 223, 223, 223, 223, 235, 235, 235, 235, 248, 248, 248, 248, 270, 270, 270, 270, 279, 279, 279, 279, 283, 283, 283, 283, 313, 313, 313, 313, 325, 325, 325, 325], "q = (1/2, 1/2, 1/2)": [100, 100, 100, 100, 108, 108, 108, 108, 118, 118, 118, 118, 150, 150, 150, 150, 166, 166, 166, 166, 185, 185, 185, 185, 205, 205, 205, 205, 223, 223, 223, 223, 236, 236, 236, 236, 247, 247, 247, 247, 269, 269, 269, 269, 279, 279, 279, 279, 284, 284, 284, 284, 312, 312, 312, 312, 325, 325, 325, 325]}, "dispersion_cm-1": {"(ζ, 0, 0)": {"ζ = 0": [0, 0, 0, 50, 60, 62, 73, 85, 90, 103, 103, 105, 109, 115, 123, 125, 132, 150, 158, 162, 169, 182, 185, 193, 209, 212, 216, 217, 218, 220, 221, 231, 231, 231, 239, 242, 243, 243, 247, 247, 257, 259, 262, 263, 263, 269, 278, 281, 282, 285, 291, 295, 300, 300, 321, 323, 337, 341, 353, 354], "ζ = 1/4*": [37, 43, 56, 60, 63, 67, 81, 85, 92, 96, 100, 108, 110, 120, 122, 136, 138, 145, 148, 157, 158, 175, 184, 191, 196, 213, 214, 215, 216, 219, 225, 227, 232, 234, 236, 240, 241, 243, 247, 248, 252, 256, 260, 261, 261, 272, 279, 280, 281, 283, 283, 302, 303, 313, 319, 324, 341, 342, 351, 353], "ζ = 1/2": [54, 54, 75, 75, 77, 77, 88, 88, 90, 90, 115, 115, 118, 118, 124, 124, 133, 133, 144, 144, 166, 166, 184, 184, 195, 195, 213, 213, 217, 217, 224, 224, 232, 232, 242, 242, 247, 247, 248, 248, 251, 251, 256, 256, 263, 263, 279, 279, 280, 280, 293, 293, 313, 313, 327, 327, 342, 342, 350, 350]}, "(0, ζ, 0)": {"ζ = 0": [0, 0, 0, 50, 60, 62, 73, 84, 90, 101, 103, 105, 109, 115, 123, 125, 132, 147, 158, 162, 169, 182, 185, 193, 209, 212, 216, 217, 218, 221, 223, 231, 231, 239, 240, 242, 243, 243, 247, 247, 248, 257, 259, 262, 263, 269, 278, 281, 282, 285, 291, 295, 300, 300, 323, 337, 341, 345, 354, 357], "ζ = 1/4*": [64, 71, 81, 85, 88, 96, 98, 99, 107, 122, 130, 134, 135, 144, 151, 151, 153, 160, 163, 165, 174, 174, 179, 180, 192, 192, 201, 204, 206, 214, 217, 223, 232, 232, 238, 244, 254, 256, 256, 261, 265, 265, 266, 266, 272, 277, 279, 279, 280, 284, 286, 297, 302, 302, 316, 316, 329, 329, 340, 346], "ζ = 1/2": [93, 93, 100, 100, 103, 103, 115, 115, 123, 123, 127, 127, 143, 143, 156, 156, 160, 160, 173, 173, 178, 178, 187, 187, 196, 196, 204, 204, 215, 215, 220, 220, 232, 232, 237, 237, 247, 247, 251, 251, 270, 270, 272, 272, 279, 279, 283, 283, 288, 288, 290, 290, 309, 309, 314, 314, 322, 322, 326, 326]}, "(0, 0, ζ)": {"ζ = 0": [0, 0, 0, 50, 60, 62, 73, 84, 90, 101, 103, 105, 109, 115, 125, 132, 147, 148, 158, 162, 169, 182, 185, 193, 212, 214, 216, 217, 218, 220, 221, 223, 231, 231, 239, 240, 242, 243, 247, 247, 254, 257, 259, 262, 263, 267, 269, 278, 281, 285, 291, 295, 300, 300, 323, 337, 338, 345, 354, 360], "ζ = 1/4*": [16, 17, 28, 44, 49, 71, 75, 77, 88, 90, 106, 108, 112, 118, 127, 130, 145, 148, 158, 161, 172, 180, 187, 191, 212, 214, 214, 216, 220, 220, 221, 226, 229, 230, 239, 243, 243, 245, 245, 247, 253, 254, 260, 261, 262, 263, 276, 279, 280, 287, 289, 295, 297, 299, 327, 337, 338, 341, 355, 359], "ζ = 1/2": [32, 32, 34, 34, 54, 54, 80, 80, 83, 83, 107, 107, 121, 121, 125, 125, 146, 146, 160, 160, 177, 177, 189, 189, 213, 213, 214, 214, 220, 220, 225, 225, 229, 229, 241, 241, 245, 245, 248, 248, 250, 250, 261, 261, 261, 261, 280, 280, 284, 284, 291, 291, 298, 298, 334, 334, 338, 338, 358, 358]}}, "density_of_states": {"bin_width_cm-1": 20, "percent_of_modes": [0, 0, 1, 2, 6, 7, 6, 6, 6, 6, 9, 7, 10, 11, 8, 5, 6, 2]}, "mean_frequency_cm-1": 210, "mean_frequency_by_element_cm-1": {"Ca": 171, "Zr": 160, "S": 239}, "debye_temperature_of_the_mean_frequency_K": 402, "widest_gap_cm-1": 0, "zero_point_energy_meV_per_atom": 39.0, "vibrational_free_energy_meV_per_atom": {"50 K": 39, "100 K": 36, "200 K": 22, "298 K": -2, "600 K": -119, "1000 K": -332}, "vibrational_entropy_J_per_K_mol_atoms": {"50 K": 1.9, "100 K": 7.6, "200 K": 19.4, "298 K": 28.0, "600 K": 44.6, "1000 K": 57.1}, "isochoric_heat_capacity_J_per_K_mol_atoms": {"50 K": 4.5, "100 K": 12.7, "200 K": 20.4, "298 K": 22.7, "600 K": 24.4, "1000 K": 24.7}, "isochoric_specific_heat_at_298_K_J_per_g_K": 0.499, "mean_on_site_force_constant_N_per_m": {"Ca": 80, "Zr": 169, "S": 117}, "rms_displacement_along_one_axis_at_298_K_Å": {"Ca": 0.106, "Zr": 0.081, "S": 0.087}, "rms_displacement_along_one_axis_at_0_K_Å": {"Ca": 0.054, "Zr": 0.038, "S": 0.05}, "rms_displacement_by_axis_at_298_K_Å": {"Ca": {"a": 0.104, "b": 0.087, "c": 0.122}, "Zr": {"a": 0.084, "b": 0.074, "c": 0.085}, "S": {"a": 0.087, "b": 0.084, "c": 0.089}}}, "ground_state": {"method": "r²SCAN", "program": "dft", "energy_above_hull_meV_per_atom": 41, "magnetic_order": "none"}, "notes_on_the_results": {"notes": ["The zone's boundary is listed only where a wave doubles the cell. The softest mode there has 46% of its kinetic energy on Zr, 40% on S and 14% on Ca, and moves the atoms mostly along b.", "The spectrum has no gap wider than 6 cm⁻¹.", "The remaining notes are on the crystal's structure and ground state.", "Another structure of this formula, one from the Materials Project in space group Pnma too but with its atoms arranged differently, lies 13 meV per atom below the crystal."]}, "run_times": {"this_property": ["r²SCAN single point (20 atoms, 64 k-points): 54 s on 4 vCPUs (Intel Xeon).", "r²SCAN single point, 82 runs: from 7 s (20 atoms, 64 k-points) to 81 s (40 atoms, 32 k-points) on 16 vCPUs, summing to 50 min.", "r²SCAN DFPT permittivity and Born charges with their ground state (20 atoms, 36 k-points, further k-points of its own for the field's response): 39 s on 16 vCPUs (Intel Xeon).", "phonopy, phonon spectrum and thermal properties from given force constants (20 atoms): 6 s on 4 vCPUs (Intel Xeon).", "phonopy, phonon density of states from given force constants (20 atoms): 2 s on 4 vCPUs (Intel Xeon).", "phonopy, phonon dispersion from given force constants (20 atoms): 2 s on 4 vCPUs (Intel Xeon).", "Together these used 14 vCPU-hours."]}}